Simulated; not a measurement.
{"formula": "Mg12Ag6Al", "space_group": "R-3", "property": "orbital make-up of the electronic states", "method": {"name": "r²SCAN, with Löwdin's projections of the states", "program": "our DFT code", "known_error": "In our tests on 61 crystals, our DFT code and VASP agreed within 0.05 eV on a centre and 1 point on a share nine times in ten, but another choice of orbitals often changes a share by 10 to 60% of itself, and typically moves a centre by 0.1 eV, or by 0.3 for an early metal's d and 0.7 for a metal's p."}, "notes": ["Our DFT code projects the states on free atoms' orbitals, made orthogonal by Löwdin's method, and our own script averages over energy, so counts and shares are approximate.", "A shell's centre is the mean energy of the middle 80% of its filled states, over all its element's atoms, and its marks are the means around their 10% and 90% points. Its count includes its share of the bonds, so a formally empty shell has one too.", "Energies are from the Fermi level, and states are counted down to −12 eV, or −17 for Al 3p. A shell may have gaps between its marks, so its centre is a mean and needn't be a level. Weight in a distant band can pull a mark far out, and the centre too.", "Densities of states are of both spins, and are converged to about 5%, except beside narrow peaks and in dips. Those at the Fermi level are averaged over about 0.1 eV, so beside a steep edge they take in its tail."], "caution": "Some of these results are doubtful; see the notes after them.", "structure": {"cell": {"a": 13.034, "c": 7.424}, "sites": [["Mg", "18f", 0.008, 0.1395, 0.663], ["Mg", "18f", 0.0655, 0.5602, 0.6736], ["Ag", "18f", 0.0303, 0.2784, 0.3296], ["Al", "3a", 0, 0, 0]], "relaxed_in": "r²SCAN", "starting_structure": "a calculated one from the Alexandria database"}, "values": {"filled_shells": {"Ag 4d": {"electrons_per_atom": 9.9, "centre_eV": -5.33, "lower_mark_eV": -5.9, "upper_mark_eV": -4.6}, "Al 3p": {"electrons_per_atom": 3.6, "centre_eV": -2.63, "lower_mark_eV": -5.5, "upper_mark_eV": -0.7}}, "states_at_the_fermi_level_per_eV_per_atom": 0.31, "mean_states_per_eV_per_atom_in_ranges_from_the_fermi_level": {"−1.5 to 0 eV": 0.31, "−0.3 to 0 eV": 0.33, "0 to 0.3 eV": 0.33, "0 to 1.5 eV": 0.34}, "shares_at_the_fermi_level_percent": {"Al 3p": 9, "Ag 4d": 3, "the rest": 89}, "states_at_the_fermi_level_per_eV_per_atom_of_its_element": {"Ag 4d": 0.024, "Al 3p": 0.52}}, "ground_state": {"method": "r²SCAN", "program": "our DFT code", "energy_above_hull_meV_per_atom": 74, "magnetic_order": "none"}, "notes_on_the_results": {"notes": ["Within 1.5 eV of the Fermi level the density of states, per eV and atom and averaged over about 0.1 eV, is highest (0.37) at +1.20 eV. Within 1.5 eV of the Fermi level it is lowest (0.28) at −0.65 eV.", "The rest of the states lies in shells that aren't named, such as most elements' outer s, or in no orbital, as between the atoms. At the Fermi level it is so large that the named shells are a poor description. Most metals' empty p shells aren't projected on, so their neighbours' counts and shares take in part of that weight."]}, "run_times": {"this_property": ["Our DFT code, r²SCAN single point with density of states (19 atoms, 6×6×6 k-mesh, 11×11×11 k-mesh for the density of states): 1.8 min on 16 vCPUs (Intel Xeon)."]}}